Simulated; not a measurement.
{"property": "adsorption energy", "adsorbate": "Al(NMe2)3", "adsorbate_name": "tris(dimethylamido)aluminium", "adsorbate_formula": "C6H18AlN3", "surface": "bare W(110)", "series": ["Adsorption of compounds of Al on bare W(110), changing the ligands", "Adsorption of Al(NMe2)3 on the close-packed faces of bare metals, changing the metal", "Adsorption of Al(NMe2)3 on the metals, nitrides and oxides that meet in selective deposition, changing the surface"], "definition": "The energy of the slab with one adsorbate, less those of the relaxed clean slab and the free adsorbate, so that a negative one means binding. It has no zero-point, thermal or spin–orbit term.", "method": "Plane-wave PAW DFT, with a dipole correction and Gaussian smearing of 0.2 eV, extrapolated to none. r²SCAN+rVV10 relaxed the slabs at a cutoff of 570 eV with a Γ-centred 3×3 mesh. rev-vdW-DF2 and vdW-DF2 each relaxed the lowest structure and its references again, with no search of its own (so a looser form may be lower in it) and with the slab scaled to its own lattice, at 510 eV (570 for vdW-DF2). The free adsorbate is in a box, at Γ with 0.01 eV of smearing, relaxed from a conformer that the learned potential OrbMol chose. The DFT code's cutoffs are the middle of a smooth edge, and its single points have its search for lower electronic states. The slab's runs have no spin.", "slab": "The slab was cut from the bulk crystal, with 4 atomic layers. The lowest 2 are held at the bulk's places. Its cell has 64 W, and one adsorbate on one side, which is 0.88 per nm².", "search": "The learned potential PET-MAD with D3 and another learned potential proposed poses from 240 starts and 48 further moves. DFT took a few steps in 10 trials, and went on to relax 3. The search was for the whole molecule, and didn't look for its reactions, whose products may lie much lower. Starts were put in contact, so a barrier may lie between the gas and a structure here.", "known_errors": "Against 16 measured energies of NH₃ and small organic molecules on Cu, Ag, Au and Pt, r²SCAN+rVV10 failed our check. It missed them by 0.22 eV on average (31% of their mean), always binding too strongly, and changes between like cases by 0.22 eV (42%). The other methods' errors in the energies were 11% in rev-vdW-DF2, 34% in vdW-DF2 and 55% in RPBE (4 cases). None of those adsorbates had Al. Against the RPA on its own structures, on Cu, Ru, Mo and TiN, r²SCAN+rVV10 bound molecules more strongly by 0.42 eV on average (44%, in 38 cases), and atoms and radicals by 0.45 eV (12%, in 17). rev-vdW-DF2 did so by 21% and 13%. In 70 random cases, two searches that were at least as thorough as this one differed by over 0.05 eV in five (by up to 1.2 eV, or about 50%), and in a sixth only one of them found a minimum with the molecule whole. So a lower structure is missed in a few per cent or more. In 25 cases, 1.3 to 2 times the area moved the energy by 0.02 eV on average (1%), and 0.19 at most. On ten metallic faces two more held layers moved CO's and O's energies by 0.06 eV on average (2%), and by 0.13 at most.", "notes": ["The energies count from a single molecule, but its vapour can be largely dimers or larger clusters, from which it would bind less strongly."], "adsorption_energy_eV": {"r²SCAN+rVV10": -3.8, "rev-vdW-DF2": -3.35, "vdW-DF2": -1.95}, "agreement": "The 3 functionals agree on the sign. They span 1.85 eV, or 49% of r²SCAN+rVV10's value.", "log10_of_the_desorption_rate_per_s": {"about": "Only an estimate, which takes the binding energy for the barrier. Its prefactor of 1e16 per second is assumed, and could be off by two or three powers of ten. Each 0.1 eV of error in the energy is about another, and r²SCAN+rVV10 mostly binds too strongly, so the true rate is probably higher, and may lie outside the range. A reaction may come first.", "150 °C": {"r²SCAN+rVV10": -29, "range_over_the_functionals": [-29, -7]}, "300 °C": {"r²SCAN+rVV10": -17, "range_over_the_functionals": [-17, -1]}}, "in_r²SCAN+rVV10": {"geometry": {"about": "A bond here is a distance within 0.4 Å of the sum of two covalent radii, or 0.3 Å with H.", "binding": "Its Al is bonded to 3 W of the surface; 3 of its N are each bonded to 1 W of the surface.", "bonds_to_the_surface": {"adsorbate Al (which had bonds to 3 N) to surface W": {"ang": [2.65, 2.74, 2.75], "bond_index_ICOBI": [0.29, 0.25, 0.25]}, "adsorbate N (which had bonds to 2 C and 1 Al) to surface W": {"ang": [2.37, 2.38, 2.38], "bond_index_ICOBI": [0.36, 0.35, 0.35]}}, "height_of_its_lowest_Al_over_the_outermost_W_ang": 2.21, "its_most_changed_bonds_free_and_adsorbed_ang": {"Al–N": [[1.777, 1.918], [1.777, 1.9], [1.777, 1.899]], "C–N": [[1.447, 1.474], [1.447, 1.473], [1.447, 1.473], [1.447, 1.473]]}, "largest_move_in_the_slab_but_for_H_ang": {"W": 0.15}, "shortest_distance_to_its_periodic_images_ang": 3.6}, "parts_of_the_energy_eV": {"straining_the_slab": 0.37, "straining_the_adsorbate": 1.58, "between_its_periodic_images_without_the_slab": -0.02, "joining_the_two_in_those_shapes": -5.73}, "rVV10's_term_within_the_whole_eV": -1.16, "bader_charges_e": {"net_on_the_adsorbate's_atoms": -0.02, "at_its_closest_bonds_before_and_after": {"adsorbate Al (which had bonds to 3 N)": [2.46, 2.37], "adsorbate N (which had bonds to 2 C and 1 Al)": [-1.51, -1.42], "surface W": [-0.06, -0.16]}}, "dipole_of_the_free_adsorbate_debye": 0.0, "work_function_clean_and_covered_eV": [4.99, 3.29], "d_band_centre_of_the_clean_site_from_the_fermi_level_eV": {"W": 0.0}, "other_relaxed_structures": [{"binding": "2 of its N are each bonded to 1 W of the surface; its Al is bonded to 1 W of the surface.", "closest_bonds": ["adsorbate N (which had bonds to 2 C and 1 Al) to surface W, 2.23 Å", "adsorbate Al (which had bonds to 3 N) to surface W, 2.74 Å"], "energy_from_the_same_zero_eV": -3.67}], "structure": {"about": "In Å, from the slab's nearest atom, with z along the outward normal.", "cell_ang": [[10.951, 0.0, 0.0], [-3.65, 10.325, 0.0], [0.0, 0.0, 31.0]], "adsorbate": ["Al 1.28 -0.91 2.14", "C -0.18 1.58 2.84", "N -0.26 0.20 2.34", "C -1.55 -0.28 2.86", "H -0.18 1.61 3.94", "H 0.70 2.10 2.48", "H -1.06 2.15 2.50", "H -1.80 -1.27 2.49", "H -2.36 0.40 2.53", "H -1.57 -0.29 3.96", "C 3.10 1.24 3.06", "N 2.96 -0.08 2.43", "C 4.06 -0.88 2.99", "H 4.13 1.60 2.93", "H 2.88 1.19 4.14", "H 2.46 1.99 2.60", "H 3.96 -0.99 4.08", "H 4.13 -1.87 2.54", "H 5.02 -0.38 2.78", "C 2.08 -3.59 3.01", "N 1.01 -2.77 2.42", "C -0.23 -3.29 3.03", "H 3.05 -3.36 2.59", "H 1.89 -4.66 2.79", "H 2.12 -3.48 4.10", "H -1.12 -2.90 2.54", "H -0.28 -3.07 4.10", "H -0.26 -4.38 2.89"], "nearest_atoms_of_the_slab": ["W 0.00 0.00 0.00", "W 0.94 -2.66 0.05", "W 2.82 0.00 0.05", "W -0.88 2.59 -0.10", "W -2.73 -0.03 -0.10", "W -1.81 -2.63 -0.12", "W 3.70 -2.62 -0.12", "W 1.88 2.58 -0.12", "W 1.86 -5.22 -0.10", "W 5.54 -0.02 -0.10", "W -0.88 -5.21 -0.10", "W 4.61 2.56 -0.10", "W 6.42 -2.62 -0.09", "W 4.61 -5.18 -0.09", "W -3.61 2.55 -0.08"]}}, "as_the_other_functionals_relaxed_it": {"rev-vdW-DF2": {"lattice_longer_by_percent": 0.3, "bond_from_its_Al_to_W_ang": 2.67}, "vdW-DF2": {"lattice_longer_by_percent": 2.7, "bond_from_its_Al_to_W_ang": 2.75}}, "orbital_levels_from_the_vacuum_eV": {"about": "An empty level within 1.2 eV of the vacuum is left out.", "r²SCAN+rVV10": {"free_adsorbate": {"highest_filled": -4.85}}}, "runs_below": "They are those on the slab with its adsorbate, and any that ran out of memory. The references' had like inputs, and are left out with their warnings. The first steps were stopped after six on purpose, which the DFT code can call a failure.", "run_times": ["run in the DFT code that needed more memory, 2 runs: 45 to 106 s each on 8 vCPUs (AMD EPYC).", "relaxations with a learned potential, and not DFT (92 atoms): 55 s on one shared H100.", "search for poses with the learned potential PET-MAD-S 1.6.0 and D3 (92 atoms): 801 s on 16 vCPUs (Intel Xeon).", "r²SCAN+rVV10 first steps from several poses in the DFT code, 3 runs (92 atoms): 1,651 to 1,876 s each on 8 vCPUs (AMD EPYC, Intel Xeon).", "r²SCAN+rVV10 relaxation, 3 runs (92 atoms): 1,066 to 1,294 s each on 8 vCPUs (AMD EPYC).", "r²SCAN+rVV10 single point, 2 runs (92 atoms): 296 to 1,198 s each on 16 vCPUs (AMD EPYC, Intel Xeon).", "rev-vdW-DF2 relaxation (92 atoms): 444 s on 8 vCPUs (AMD EPYC).", "rev-vdW-DF2 single point (92 atoms): 64 s on 16 vCPUs (AMD EPYC).", "vdW-DF2 relaxation (92 atoms): 455 s on 16 vCPUs (AMD EPYC).", "vdW-DF2 single point (92 atoms): 69 s on 16 vCPUs (AMD EPYC)."]}